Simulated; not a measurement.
{"formula": "RbAg2BiCl6", "space_group": "R3", "property": "refractive index and optical absorption", "method": {"name": "r²SCAN+rVV10 by independent particles, moved to HSE06's gap, without excitons, local fields, phonons or spin–orbit coupling", "program": "dft", "known_error": "In our tests on 54 crystals with direct gaps over 1.2 eV, it missed the refractive index measured below the gap by 3% on average, while Abbe numbers were about a quarter too high, and absorption near the edge was often only half the measured."}, "notes": ["If p, d or f levels of Bi form a band edge, spin–orbit coupling mixes them, which can brighten a weak or forbidden transition, though not one that parity forbids, and can shrink the spread between polarisations.", "The onsets share the error of HSE06's gap. In our tests on 56 compounds of Tl, Pb or Bi, HSE06 without spin–orbit coupling missed the measured gap by 0.5 eV on average, and was usually too wide.", "Coordinates of k are in the reciprocal axes of the conventional cell.", "The remaining notes are on the crystal's structure and ground state.", "r²SCAN+rVV10 puts Cu's and Ag's filled d levels too high, so such a compound's gap is typically 1 to 2 eV too narrow, and can close.", "With spin–orbit coupling a gap in r²SCAN+rVV10 is usually too narrow, so it needn't be nearer the real one than the gap without."], "caution": "Some of these results are doubtful; see the notes after them.", "structure": {"cell": {"a": 7.123, "c": 19.002}, "sites": [["Rb", "3a", 0, 0, 0], ["Ag", "3a", 0, 0, 0.2035], ["Ag", "3a", 0, 0, 0.7295], ["Bi", "3a", 0, 0, 0.5316], ["Cl", "9b", 0.0113, 0.3338, 0.7951], ["Cl", "9b", 0.1047, 0.7582, 0.2899]], "relaxed_in": "r²SCAN+rVV10", "starting_structure": "a calculated one from the Alexandria database"}, "values": {"refractive_index_at_long_wavelengths": 1.92, "electronic_permittivity": 3.7, "refractive_index_at_589_nm": 1.98, "refractive_index_at_589_nm_by_polarisation": {"across c": 1.99, "along c": 1.97}, "birefringence_at_long_wavelengths": 0.017, "birefringence_at_589_nm": 0.021, "abbe_number": 23, "onset_of_direct_absorption_at_1_per_μm_eV": 4.09, "onset_above_band_gap_eV": 0.22, "onset_of_direct_absorption_at_10_per_μm_eV": 4.44, "direct_absorption_at_589_nm_per_μm": 0, "efficiency_of_an_ideal_solar_cell_0.5_μm_thick_by_direct_absorption_percent": 0.0}, "ground_state": {"method": "r²SCAN+rVV10", "program": "dft", "energy_above_hull_meV_per_atom": 37, "magnetic_order": "none"}, "notes_on_the_results": {"notes": ["Every transition is moved up by 0.99 eV, which makes the least direct gap 3.91 eV, as in HSE06. The band gap in HSE06 is 3.87 eV, and without phonons nothing is absorbed between the two.", "The transition across r²SCAN+rVV10's least direct gap, at a point near k = (0, 0, 0.2), is weak: its Kane energy 2|p|²/m is 0.07 eV, as a mean over polarisations (0.10 across c and 0.00 along c). The first transition at that point whose mean Kane energy is 1 eV or more lies 1.81 eV higher.", "Some polarisation reaches 1 per μm at 4.04 eV, and at 4.25 eV all of them do, a spread of 0.21 eV. By axis, it is first reached at 4.04 eV across c and 4.25 eV along c.", "Up to 11 eV, the mean ε₂, smoothed by 0.1 eV, has peaks of 5.6 at 7.2 eV and 2.8 at 8.9 eV.", "Spin–orbit coupling, which is left out, narrows the least direct gap by 0.95 eV, and may move the onsets by as much. A solar cell's efficiency could be far from this one."]}, "run_times": {"this_property": ["HSE06 single point with band energies (10 atoms, 50 k-points, bands at 3 k-points): 38 s on 16 vCPUs (Intel Xeon).", "r²SCAN+rVV10 single point with independent-particle optics (10 atoms, 4×4×4 k-mesh, 102 bands, k·p interpolation between the k-points): 47 s on 4 vCPUs (Intel Xeon).", "r²SCAN+rVV10 single point with independent-particle optics (10 atoms, 4×4×4 k-mesh, 1 k-point for the optics, 22 empty bands): 52 s on 4 vCPUs (Intel Xeon).", "Together these used 17 vCPU-minutes."]}}